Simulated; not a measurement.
{"step": "Hf(NH3)Cl* → Hf(HCl)(NH2)*", "face": "HfN(100)", "about": "Part of a network of reactions for the thermal atomic layer deposition of HfN on itself. The slab was cut from the crystal at rev-vdW-DF2's lattice (a = 4.529 Å), and is 6.9 Å thick, with its lowest 50% of atoms held and Hf and N outermost. In rev-vdW-DF2 it had the lowest surface energy of 6 endings with the film's own formula, of 6 low-index faces that aren't polar, each in its smallest cell. In rev-vdW-DF2's tests of this slab with Cl, CO and an adatom, a finer k-mesh than the energies' moved an energy of adsorption by up to 0.02 eV (1.1%), a wider cell (where the site was the same) by 0.01 eV (0.6%), and more held layers by 0.07 eV (3.0%), where the percentages are of those energies' mean size. Its low work function can bring the program's warning of density in the vacuum, but 7.5 Å more vacuum moved the energies of NH₃, NH₂ and Br by at most 0.001 eV (0.1% of their binding). Vibrations are taken on a rigid slab, so by the reduced mass the stretch of a bond to one of its N, other than H's, can be a quarter or more too low.", "method": "Plane-wave PAW DFT in our DFT code. rev-vdW-DF2 made the structures and vibrations, from starts that learned potentials proposed, and r²SCAN+rVV10, optB88-vdW and RPBE are single points on those structures. optB88-vdW is close kin to rev-vdW-DF2, so their agreement shows little, and RPBE has no dispersion, so it binds large fragments too weakly. A star marks what is adsorbed. Each fragment is alone in its cell on a clean face, where a film that grows is crowded and rough. Energies are electronic, with no zero-point energy unless they say so. The slab is Hf40N40, with its lowest 40 atoms held, in a cell of 1.03 nm² by 25 Å, with a dipole correction. Its k-mesh is 2×2 shifted for structures and 3×3 for energies, which are extrapolated from a Gaussian smearing of 0.2 eV. Each energy had a search for lower electronic states. rev-vdW-DF2's also tested for a magnet, and the other methods have spin only where it found one. Wavenumbers are with the slab held still, so by the reduced mass the stretch of a bond to one of its atoms is too low, by up to about half where that atom is much the lighter. Reactants and products are each at their lowest found, and apart, from runs that aren't among those timed here. Atoms count as bonded within 1.22 times the sum of their covalent radii plus 0.1 Å, and hollows of different stacking aren't told apart.", "search": "The learned potential PET-MAD began 18 scans and 40 guesses with the bonds half made, and refined the lowest. DFT tried 1 of the lowest paths, and a lower one may exist. Moves between sites and conformers are taken to be faster than the step. One calculator jumped between all these structures, which is the likely cause of any warning on its trajectory's energy.", "known_errors": ["Against 15 barriers of small molecules on Ru, Rh, Ir and NiAl, derived from measurements (three are those of functionals that match molecular beams, one of them RPBE), the mean absolute error was 0.41 eV (46% of the mean size) in rev-vdW-DF2, 0.50 (55%) in r²SCAN+rVV10, 0.35 (39%) in optB88-vdW and 0.16 (18%) in RPBE. On average rev-vdW-DF2 put the 7 from the gas 0.56 eV (77%) too low, the 5 splittings on the surface 0.29 eV (31%) too low and the 3 recombinations 0.28 eV (22%) too high. In rev-vdW-DF2, 29 differences between them of over 0.2 eV (0.87 on average) were 58% off, and 86% had the right sign. So rev-vdW-DF2 missed our pass mark (0.2 eV and 25%, with differences under 50% off and 85% right in sign). RPBE met it. Trends between faces are barely tested. No measured case had a halogen, a precursor or a large ligand, or was on Mo or a silicide.", "In all 26 whole reactions that were checked against tabulated enthalpies (of metal halides, carbonyls and RuO₄), all four methods put the way from the gaseous precursor to the film too far uphill, by a mean 1.6 to 1.9 eV a molecule (47% to 57% of the mean size). Their spread doesn't show this error, and how it's shared among the steps is unknown.", "A random 162 steps were searched again on PET-MAD alone, about three times as hard and from another seed. In rev-vdW-DF2 its top was over 0.1 eV lower (about 14% of a typical barrier) in 24, and that much higher in 11. Only 10 of the lower ones were converged saddles that lead to the products, and those were at most 0.5 eV lower.", "As a test of the program alone, VASP made r²SCAN+rVV10 single points on the same structures for 1099 steps of smaller fragments without spin. Its barriers differed from our DFT code's by a mean 0.004 eV (0.6% of their mean size), and by at most 0.03."], "outcome": "On the lowest proposed path DFT couldn't converge this step's saddle, so the barrier is only an estimate, which may be too high or too low. The top is no stationary point: DFT relaxed it with its reacting coordinates held where PET-MAD's path was highest, and with springs on any other bond within the adsorbate that was about to part. ", "in_rev-vdW-DF2": {"apart": {"Hf(NH3)Cl*": "Hf to 4 Hf and 1 N; Cl to 1 Hf"}, "at_the_top": {"bonds_to_the_slab_Å": {"Hf1–N(s)": [2.1], "Hf1–Hf(s)": [3.09, 3.1, 3.11, 3.11], "N3–Hf(s)": [2.3]}, "own_bonds_Å": {"Hf1–Cl2": 2.7, "Hf1–N3": 2.17, "N3–H4": 1.03, "Cl2–H5": 1.31, "N3–H6": 1.03}, "bader_charge_e": 0.03, "bader_charges_e": {"Hf1": 0.84, "Cl2": -0.37, "N3": -1.33, "H4": 0.33, "H5": 0.24, "H6": 0.32}, "work_function_eV": {"clean": 2.87, "with_it": 2.7}, "d_band_centre_of_the_bonded_atoms_when_clean_eV": 1.44, "moment_of_the_cell_μB": 0.84, "largest_move_of_a_slab_atom_Å": 0.14, "wavenumbers_cm-1": "275i 184i 18 65 73 100 127 133 197 351 424 444 599 601 1433 2354 3268 3353", "structure_Å": "Hf1 0.00 0.00 2.04; Cl2 0.00 -0.01 4.74; N3 -1.93 0.96 2.29; H4 -2.70 0.42 2.70; H5 -1.16 0.56 4.90; H6 -1.95 1.91 2.70; Hf(s) -2.06 1.04 -0.01; Hf(s) -1.04 -2.06 -0.04; Hf(s) 2.06 -1.03 -0.05; Hf(s) 1.03 2.06 -0.04; N(s) -0.01 0.01 -0.05"}}, "notes": ["Hf(HCl)(NH2)* has no energy, as it relaxed to Hf(NH2)Cl* + H*."], "run_times": ["a search for a fragment's poses with the learned potential PET-MAD (86 atoms): 645 s on 16 vCPUs (Intel Xeon).", "a search for a step's saddles with the learned potential PET-MAD (86 atoms): 1,573 s on 16 vCPUs (AMD EPYC).", "rev-vdW-DF2 search for a saddle and its ends in our DFT code, with the learned potential PET-MAD choosing the steps (86 atoms): 2,797 s on 16 vCPUs (AMD EPYC).", "rev-vdW-DF2 relaxation of a slab in our DFT code (80 atoms): 41 s on 16 vCPUs (AMD EPYC).", "rev-vdW-DF2 single point on a slab in our DFT code, with a search for lower electronic states, 3 runs (80 to 86 atoms): 50 to 1,162 s each on 16 vCPUs (AMD EPYC, Intel Xeon).", "r²SCAN+rVV10 single point on a slab in our DFT code, with a search for lower electronic states, 2 runs (80 to 86 atoms): 185 to 3,314 s each on 16 vCPUs (AMD EPYC, Intel Xeon).", "optB88-vdW single point on a slab in our DFT code, with a search for lower electronic states, 2 runs (80 to 86 atoms): 68 to 631 s each on 16 vCPUs (AMD EPYC).", "RPBE single point on a slab in our DFT code, with a search for lower electronic states, 2 runs (80 to 86 atoms): 60 to 514 s each on 16 vCPUs (AMD EPYC).", "rev-vdW-DF2 force constants of an adsorbate by finite differences in our DFT code (86 atoms): 2,563 s on 16 vCPUs (Intel Xeon)."]}